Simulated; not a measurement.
{"molecule": "RhCl(PF3)2", "what": "How chlorobis(trifluorophosphine)rhodium ionises, takes up an electron and breaks into ions, in the gas", "formula": "ClF6P2Rh", "ligands": {"PF3": "trifluorophosphine"}, "about": "Each species is calculated as one molecule in vacuum, in its lowest form found. Molecules are chosen to fill series, and some have never been made.", "series": ["The ions of RhCl(PF3)ₙ, in the gas", "Ions by the loss of Cl from RhCl(PF3)ₙ, in the gas"], "method": {"program": "PySCF 2.15.1, with density fitting. Our own code converges most of its orbitals, by direct minimisation, moves the atoms, and does some of its sums in a faster order.", "structures": "Relaxed in ωB97X-D3(BJ) and def2-TZVP (def2-SVP on C and H past 12 atoms), with core potentials beyond Kr, and with diffuse s and p functions for an anion. Differences of its forces gave the harmonic vibrations. Hirshfeld's charges and spins rest on spherical, spin-restricted Hartree–Fock atoms in their ground configurations, with fractional fillings.", "search": "A neutral's shapes, conformers and spins were searched with the learned potential OrbMol-v2, and then with DFT. Each ion was relaxed in its likely spins, first in def2-SVP, from the neutral's structure, from forms that the potential proposed and, with up to 8 atoms, from stretched and bent ones. It's the lowest form that any start reached, even if its bonds changed. Other isomers weren't searched for, and may lie lower.", "energies": "Differences of single points on those structures, with all electrons and scalar relativity (X2C), in x2c-TZVPPall with diffuse s, p and d functions (on H, x2c-TZVPall with a diffuse s). Each electronic state is the lowest found in ωB97X-D3(BJ), and the other methods start from it. Open shells are unrestricted, and so is a singlet where that was found to lower it. The main method is ωB97M-V, whose VV10 term is added after convergence, and B2GP-PLYP is a double hybrid. Each species has the spin that is lowest in ωB97M-V, unless all three other functionals put another lower. PBE0, and r²SCAN more so, tend to spread a hole or an extra electron too widely, which makes such ions too stable. An anion counts only if it holds its electron, in ωB97M-V and at its own structure, since the energy of one that doesn't depends on the basis.", "shared_terms": "Every method's value includes the same spin–orbit shift, from two-component X2C with Boettger's screening, in a split-valence basis, with 30% exact and 70% non-collinear Slater exchange, whose spin part is scaled where a transition metal's spin would otherwise change. In tests that scaling itself lowered a state by up to 0.14 eV (2% of an ionisation energy), and which states had it isn't recorded. The shift can also miss much of a degenerate level's lowering, which matters most in small radicals of heavy metals. Adiabatic values and thresholds are for 0 K, with the same unscaled zero-point energies. Vertical ones have none. An affinity is positive where the anion lies below the neutral.", "neutrals_whose_search_was_refined_in_PBE0-D3(BJ)_in_dft": ["RhCl(PF3)2", "Rh(PF3)2", "RhCl(PF3)", "PF3"]}, "checks_against_measurements": ["On 24 measured vertical ionisation energies of transition metals' compounds (d⁰ and d¹⁰ halides and oxides, metallocenes and two carbonyls), ωB97M-V is off by a mean of 0.22 eV (2.3%), which passes the limit of 5% that was set beforehand, as do its trends. It had no case like this one, so this counts as unchecked.", "On 23 measured adiabatic ionisation energies of transition metals' compounds (small oxides, carbonyls, Cp compounds and three monofluorides), ωB97M-V is off by a mean of 0.22 eV (2.9%), which passes the limit of 5% that was set beforehand, as do its trends. It had no case like this one, so this counts as unchecked.", "On 36 measured adiabatic electron affinities of transition metals' compounds (mostly oxides and carbonyls, with only two halides), ωB97M-V is off by a mean of 0.20 eV (9.8%), which passes the limit of 12% that was set beforehand, as do its trends. It had no case like this one, so this counts as unchecked.", "On 14 measured vertical detachment energies (two thirds of them of metal halides' closed-shell anions), ωB97M-V is off by a mean of 0.13 eV (2.7%), but that is too few to judge. It gave no value for 1 more. Its mean signed error is -2.0%, and its largest is 0.22 eV. Its differences between related molecules are 17% off, and 5 of the 5 that are clearly not zero have the right sign. The other methods' mean errors are PBE0-D3(BJ) 11.1% on 14, r²SCAN-D4 15.0% on 14, B2GP-PLYP-D3(BJ) 5.4% on 14, CCSD(T) 1.2% on 14.", "On 16 measured thresholds of dissociative ionisation (of halomethanes, three hydrides and three carbonyls), ωB97M-V is off by a mean of 0.25 eV (2.1%), which passes the limit of 3% that was set beforehand, as do its trends. It had no case like this one, so this counts as unchecked.", "Vertical affinities and the other thresholds have no check of their own."], "check_of_the_search": "120 of these molecules, of up to 25 atoms, were drawn at random and calculated again from other starts, with twice the search. Of 63 main-group ones, 59 kept their ionisation energies and adiabatic affinity within 0.05 eV (about 0.5% of an ionisation energy), and in 1 a value changed by over 0.2 eV or only one search found the ion. Of 57 with a transition metal, 54 kept their ionisation energies and adiabatic affinity within 0.05 eV (about 0.5% of an ionisation energy), and in none a value changed by over 0.2 eV or only one search found the ion.", "check_in_a_second_code": "Psi4 1.11 repeated ωB97M-V's single points for 56 small molecules drawn at random, from its own first guess and with no search for the electronic state. Of 99 adiabatic ionisation energies and affinities, 88 agree within 0.02 eV (about 0.2% of an ionisation energy, or 1% of an affinity), and 9 differ by over 0.1 eV. In 8 of those Psi4's total energies are the higher, as they would be if it stopped in a higher state. The median difference is 0.3 meV. ", "doubts": ["Some of these results are doubtful; see the notes after them."], "ionisation": {"vertical_ionisation_energy": {"eV": {"ωB97M-V": 9.34, "PBE0-D3(BJ)": 9.24, "r²SCAN-D4": 9.15, "B2GP-PLYP-D3(BJ)": 9.56}, "agreement": "They agree on its sign, and span 0.41 eV (4% of ωB97M-V's).", "of_which_eV": {"spin–orbit": -0.02}}, "adiabatic_ionisation_energy": {"eV": {"ωB97M-V": 8.87, "PBE0-D3(BJ)": 8.84, "r²SCAN-D4": 8.89, "B2GP-PLYP-D3(BJ)": 9.16}, "agreement": "They agree on its sign, and span 0.32 eV (4% of ωB97M-V's).", "of_which_eV": {"zero-point": 0.01, "spin–orbit": -0.03}}, "the_ion's_relaxation_from_the_neutral's_structure_in_ωB97M-V_eV": -0.47, "the_orbital_that_is_emptied_in_ωB97M-V": {"percent_on": {"Rh 4d": 79, "Rh 5s": 10, "Cl 3p": 4}, "rms_radius_Å": 1.3, "without_that_electron_it_is_a": "doublet"}}, "attachment": {"vertical_electron_affinity": {"eV": {"ωB97M-V": 1.8, "PBE0-D3(BJ)": 1.81, "r²SCAN-D4": 1.78, "B2GP-PLYP-D3(BJ)": 1.95}, "agreement": "They agree on its sign, and span 0.17 eV (9% of ωB97M-V's).", "of_which_eV": {"spin–orbit": 0.0}}, "adiabatic_electron_affinity": {"eV": {"ωB97M-V": 2.61, "PBE0-D3(BJ)": 2.59, "r²SCAN-D4": 2.61, "B2GP-PLYP-D3(BJ)": 2.68}, "agreement": "They agree on its sign, and span 0.09 eV (3% of ωB97M-V's).", "of_which_eV": {"zero-point": 0.07, "spin–orbit": 0.0}}, "anion's_vertical_detachment_energy": {"eV": {"ωB97M-V": 3.33, "PBE0-D3(BJ)": 3.3, "r²SCAN-D4": 3.19, "B2GP-PLYP-D3(BJ)": 3.42}, "agreement": "They agree on its sign, and span 0.23 eV (7% of ωB97M-V's).", "of_which_eV": {"spin–orbit": 0.0}}, "the_ion's_relaxation_from_the_neutral's_structure_in_ωB97M-V_eV": -0.75, "the_extra_electron's_orbital_in_the_relaxed_anion_in_ωB97M-V": {"percent_on": {"Rh 4d": 46, "P 3s": 19, "P 3p": 12, "Cl 3p": 10, "F 2p": 7, "beyond the free atoms' filled and partly filled shells": 5}, "rms_radius_Å": 1.9, "without_that_electron_it_is_a": "singlet"}}, "breaking": {"a_threshold_is": "The least energy that an electron has to bring, for two parts at rest in their lowest forms. An ion can appear later than that, since no barrier or rate of breaking is calculated, and attachment happens only at the molecule's resonances, which aren't calculated either. A negative threshold means that the step gives out energy. To break a bond into neutrals or an ion pair, an electron usually has to excite the molecule first, which can take several eV more than the energy given. Only the breaks that are listed were calculated, and another, such as one within a ligand or the loss of H2 or HX, may need less.", "breaks": [{"parts": [{"species": "Rh(PF3)2", "name": "bis(trifluorophosphine)rhodium", "spins": {"Rh(PF3)2": "doublet", "Rh(PF3)2⁺": "singlet", "Rh(PF3)2⁻": "singlet"}, "in_ωB97M-V_eV": {"adiabatic ionisation energy": 7.5, "adiabatic electron affinity": 2.42}}, {"species": "Cl", "name": "chlorine atom", "spins": {"Cl": "doublet", "Cl⁺": "triplet", "Cl⁻": "singlet"}, "in_ωB97M-V_eV": {"adiabatic ionisation energy": 12.99, "adiabatic electron affinity": 3.59}}], "thresholds": [{"bond dissociation energy at 0 K": "RhCl(PF3)2 → Rh(PF3)2 + Cl", "eV": {"ωB97M-V": 3.64, "PBE0-D3(BJ)": 3.65, "r²SCAN-D4": 3.83, "B2GP-PLYP-D3(BJ)": 3.7}, "agreement": "They agree on its sign, and span 0.19 eV (5% of ωB97M-V's).", "of_which_eV": {"zero-point": -0.07, "spin–orbit": -0.04}}, {"dissociative ionisation": "e⁻ + RhCl(PF3)2 → Rh(PF3)2⁺ + Cl + 2 e⁻", "eV": {"ωB97M-V": 11.14, "PBE0-D3(BJ)": 11.17, "r²SCAN-D4": 11.33, "B2GP-PLYP-D3(BJ)": 11.26}, "agreement": "They agree on its sign, and span 0.19 eV (2% of ωB97M-V's).", "of_which_eV": {"zero-point": -0.02, "spin–orbit": -0.04}, "dissociation_energy_of_RhCl(PF3)2⁺_into_these_in_ωB97M-V_eV": 2.27}, {"dissociative ionisation": "e⁻ + RhCl(PF3)2 → Rh(PF3)2 + Cl⁺ + 2 e⁻", "eV": {"ωB97M-V": 16.63, "PBE0-D3(BJ)": 16.62, "r²SCAN-D4": 16.86, "B2GP-PLYP-D3(BJ)": 16.58}, "agreement": "They agree on its sign, and span 0.28 eV (2% of ωB97M-V's).", "of_which_eV": {"zero-point": -0.07, "spin–orbit": -0.01}, "dissociation_energy_of_RhCl(PF3)2⁺_into_these_in_ωB97M-V_eV": 7.76}, {"dissociative attachment": "e⁻ + RhCl(PF3)2 → Rh(PF3)2⁻ + Cl", "eV": {"ωB97M-V": 1.22, "PBE0-D3(BJ)": 1.22, "r²SCAN-D4": 1.3, "B2GP-PLYP-D3(BJ)": 0.85}, "agreement": "They agree on its sign, and span 0.45 eV (37% of ωB97M-V's).", "of_which_eV": {"zero-point": -0.11, "spin–orbit": -0.04}, "dissociation_energy_of_RhCl(PF3)2⁻_into_these_in_ωB97M-V_eV": 3.83}, {"dissociative attachment": "e⁻ + RhCl(PF3)2 → Rh(PF3)2 + Cl⁻", "eV": {"ωB97M-V": 0.06, "PBE0-D3(BJ)": 0.13, "r²SCAN-D4": 0.26, "B2GP-PLYP-D3(BJ)": 0.19}, "agreement": "They agree on its sign, and span 0.20 eV (333% of ωB97M-V's).", "of_which_eV": {"zero-point": -0.07, "spin–orbit": 0.0}, "dissociation_energy_of_RhCl(PF3)2⁻_into_these_in_ωB97M-V_eV": 2.66}, {"ion pair": "e⁻ + RhCl(PF3)2 → Rh(PF3)2⁺ + Cl⁻ + e⁻", "eV": {"ωB97M-V": 7.56, "PBE0-D3(BJ)": 7.65, "r²SCAN-D4": 7.75, "B2GP-PLYP-D3(BJ)": 7.75}, "agreement": "They agree on its sign, and span 0.19 eV (3% of ωB97M-V's).", "of_which_eV": {"zero-point": -0.02, "spin–orbit": 0.0}}]}, {"parts": [{"species": "RhCl(PF3)", "name": "chloro(trifluorophosphine)rhodium", "spins": {"RhCl(PF3)": "triplet", "RhCl(PF3)⁺": "doublet", "RhCl(PF3)⁻": "doublet"}, "in_ωB97M-V_eV": {"adiabatic ionisation energy": 8.68, "adiabatic electron affinity": 3.04}}, {"species": "PF3", "name": "phosphorus trifluoride", "spins": {"PF3": "singlet", "PF3⁺": "doublet", "PF3⁻": "doublet"}, "in_ωB97M-V_eV": {"adiabatic ionisation energy": 11.4, "adiabatic electron affinity": -0.36}}], "thresholds": [{"bond dissociation energy at 0 K": "RhCl(PF3)2 → RhCl(PF3) + PF3", "eV": {"ωB97M-V": 1.83, "PBE0-D3(BJ)": 1.99, "r²SCAN-D4": 2.25, "B2GP-PLYP-D3(BJ)": 2.3}, "agreement": "They agree on its sign, and span 0.47 eV (26% of ωB97M-V's).", "of_which_eV": {"zero-point": -0.09, "spin–orbit": -0.07}}, {"dissociative ionisation": "e⁻ + RhCl(PF3)2 → RhCl(PF3)⁺ + PF3 + 2 e⁻", "eV": {"ωB97M-V": 10.51, "PBE0-D3(BJ)": 10.69, "r²SCAN-D4": 10.9, "B2GP-PLYP-D3(BJ)": 11.02}, "agreement": "They agree on its sign, and span 0.51 eV (5% of ωB97M-V's).", "of_which_eV": {"zero-point": -0.06, "spin–orbit": -0.08}, "dissociation_energy_of_RhCl(PF3)2⁺_into_these_in_ωB97M-V_eV": 1.64}, {"dissociative ionisation": "e⁻ + RhCl(PF3)2 → RhCl(PF3) + PF3⁺ + 2 e⁻", "eV": {"ωB97M-V": 13.23, "PBE0-D3(BJ)": 13.17, "r²SCAN-D4": 13.28, "B2GP-PLYP-D3(BJ)": 13.55}, "agreement": "They agree on its sign, and span 0.38 eV (3% of ωB97M-V's).", "of_which_eV": {"zero-point": -0.06, "spin–orbit": -0.07}, "dissociation_energy_of_RhCl(PF3)2⁺_into_these_in_ωB97M-V_eV": 4.36}, {"dissociative attachment": "e⁻ + RhCl(PF3)2 → RhCl(PF3)⁻ + PF3", "eV": {"ωB97M-V": -1.21, "PBE0-D3(BJ)": -0.93, "r²SCAN-D4": -0.72, "B2GP-PLYP-D3(BJ)": -0.99}, "agreement": "They agree on its sign, and span 0.49 eV (40% of ωB97M-V's).", "of_which_eV": {"zero-point": -0.11, "spin–orbit": -0.08}, "dissociation_energy_of_RhCl(PF3)2⁻_into_these_in_ωB97M-V_eV": 1.4}, {"dissociative attachment": "e⁻ + RhCl(PF3)2 → RhCl(PF3) + PF3⁻", "eV": {"ωB97M-V": 2.2, "PBE0-D3(BJ)": 2.19, "r²SCAN-D4": 2.42, "B2GP-PLYP-D3(BJ)": 2.64}, "agreement": "They agree on its sign, and span 0.45 eV (20% of ωB97M-V's).", "of_which_eV": {"zero-point": -0.17, "spin–orbit": -0.07}, "dissociation_energy_of_RhCl(PF3)2⁻_into_these_in_ωB97M-V_eV": 4.8}, {"ion pair": "e⁻ + RhCl(PF3)2 → RhCl(PF3)⁻ + PF3⁺ + e⁻", "eV": {"ωB97M-V": 10.19, "PBE0-D3(BJ)": 10.25, "r²SCAN-D4": 10.3, "B2GP-PLYP-D3(BJ)": 10.26}, "agreement": "They agree on its sign, and span 0.11 eV (1% of ωB97M-V's).", "of_which_eV": {"zero-point": -0.08, "spin–orbit": -0.08}}]}], "notes": ["In ωB97M-V the lowest dissociative ionisation here is e⁻ + RhCl(PF3)2 → RhCl(PF3)⁺ + PF3 + 2 e⁻, at 10.51 eV. It's the lowest in the other methods too.", "In ωB97M-V the lowest dissociative attachment here is e⁻ + RhCl(PF3)2 → RhCl(PF3)⁻ + PF3, at -1.21 eV. It's the lowest in the other methods too."]}, "structures": [{"species": "RhCl(PF3)2", "spin": "singlet", "in_ωB97X-D3(BJ)": {"parts": [{"part": "Rh", "count": 1, "Hirshfeld_charge_e": 0.13}, {"part": "Cl", "count": 1, "distances_Å": {"Rh–Cl": 2.257}, "Hirshfeld_charge_e": -0.31}, {"part": "PF3", "count": 1, "distances_Å": {"Rh–P": 2.08}, "Hirshfeld_charge_e": 0.13}, {"part": "PF3", "count": 1, "distances_Å": {"Rh–P": 2.143}, "Hirshfeld_charge_e": 0.04}], "angles_degrees": {"Cl–Rh–P": [92, 175], "P–Rh–P": [92]}, "zero_point_energy_eV": 0.643, "atoms_Å": "Rh 0.000 0.000 0.000; Cl 1.780 0.467 1.306; F -2.874 0.524 1.218; P -1.340 0.588 1.478; F -1.239 2.043 1.990; F -1.291 -0.166 2.826; F -2.587 0.603 -1.822; P -1.579 -0.492 -1.363; F -1.136 -1.018 -2.764; F -2.612 -1.600 -1.002"}}, {"species": "RhCl(PF3)2⁺", "spin": "doublet", "⟨S²⟩_in_ωB97M-V": 0.75, "spins_relaxed": ["doublet", "quartet"], "starts_relaxed": {"by the learned potential": 20, "by DFT": 3}, "in_ωB97X-D3(BJ)": {"parts": [{"part": "Rh", "count": 1, "Hirshfeld_charge_e": 0.47, "Hirshfeld_spin": 0.97}, {"part": "Cl", "count": 1, "distances_Å": {"Rh–Cl": 2.245}, "Hirshfeld_charge_e": -0.15, "Hirshfeld_spin": 0.0}, {"part": "PF3", "count": 1, "distances_Å": {"Rh–P": 2.28}, "Hirshfeld_charge_e": 0.29, "Hirshfeld_spin": 0.01}, {"part": "PF3", "count": 1, "distances_Å": {"Rh–P": 2.159}, "Hirshfeld_charge_e": 0.39, "Hirshfeld_spin": 0.03}], "angles_degrees": {"Cl–Rh–P": [79, 177], "P–Rh–P": [97]}, "zero_point_energy_eV": 0.654, "atoms_Å": "Rh 0.000 0.000 0.000; Cl -1.356 0.127 -1.785; F 0.809 0.602 3.090; P 1.392 0.000 1.806; F 1.900 -1.365 2.281; F 2.692 0.796 1.637; F 0.503 2.930 0.914; P -0.248 2.138 -0.165; F -1.664 2.660 -0.004; F 0.283 2.767 -1.441"}}, {"species": "RhCl(PF3)2⁻", "spin": "doublet", "⟨S²⟩_in_ωB97M-V": 0.75, "starts_relaxed": {"by the learned potential": 17, "by DFT": 3}, "in_ωB97X-D3(BJ)": {"parts": [{"part": "Rh", "count": 1, "Hirshfeld_charge_e": -0.06, "Hirshfeld_spin": 0.64}, {"part": "Cl", "count": 1, "distances_Å": {"Rh–Cl": 2.353}, "Hirshfeld_charge_e": -0.49, "Hirshfeld_spin": 0.09}, {"part": "PF3", "count": 2, "distances_Å": {"Rh–P": 2.111}, "Hirshfeld_charge_e": -0.23, "Hirshfeld_spin": 0.14}], "angles_degrees": {"Cl–Rh–P": [131, 136], "P–Rh–P": [93]}, "zero_point_energy_eV": 0.578, "atoms_Å": "Rh 0.000 0.000 0.000; Cl -0.279 -1.929 1.318; F 2.986 0.189 -1.398; P 1.501 0.768 -1.271; F 1.968 2.283 -1.123; F 1.253 0.856 -2.840; F -2.827 1.700 0.036; P -1.269 1.657 -0.320; F -1.457 2.247 -1.786; F -0.935 3.063 0.348"}}], "notes_on_the_results": {"doubts": ["The singlet of RhCl(PF3) lies too close to its triplet to be sure of its spin."]}, "run_times": ["ωB97X-D3(BJ) relaxations of a neutral species, with its vibrations, and its single points in four functionals and with spin–orbit coupling, and its ions at that structure, its Hartree–Fock orbitals and its dipole in small fields, in PySCF, 3 runs (6 to 10 atoms): 926 to 2,197 s each on 8 vCPUs (AMD EPYC).", "search over the ions' shapes, conformers and spins, with the learned potential OrbMol-v2, 4 runs (4 to 10 atoms): 19 to 40 s each on 4 vCPUs (AMD EPYC).", "ωB97X-D3(BJ) relaxations of a cation, with its vibrations, and its single points in four functionals and with spin–orbit coupling, in PySCF, 3 runs (6 to 10 atoms): 1,339 to 2,831 s each on 8 vCPUs (AMD EPYC).", "ωB97X-D3(BJ) relaxations of an anion, with its vibrations, and its single points in four functionals and with spin–orbit coupling, in PySCF, 3 runs (6 to 10 atoms): 839 to 3,168 s each on 8 vCPUs (AMD EPYC).", "ωB97X-D3(BJ) relaxations of a neutral species, with its vibrations, and its single points in four functionals and with spin–orbit coupling, and its ions at that structure, its Hartree–Fock orbitals and its dipole in small fields, in PySCF, 2 runs (1 to 4 atoms): 20 to 63 s each on 4 vCPUs (AMD EPYC).", "ωB97X-D3(BJ) relaxations of a cation, with its vibrations, and its single points in four functionals and with spin–orbit coupling, in PySCF, 2 runs (1 to 4 atoms): 14 to 135 s each on 4 vCPUs (AMD EPYC).", "ωB97X-D3(BJ) relaxations of an anion, with its vibrations, and its single points in four functionals and with spin–orbit coupling, in PySCF, 2 runs (1 to 4 atoms): 13 to 226 s each on 4 vCPUs (AMD EPYC)."]}